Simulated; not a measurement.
{"formula": "Fr2MgSe2", "space_group": "Ibam", "property": "electric field gradients and quadrupole couplings", "method": {"name": "r²SCAN+rVV10", "program": "dft", "known_error": "In our tests on 74 crystals, 83 quadrupole couplings of various elements lay typically 10% from the measured ones, and within 25% four times in five, though small ones can be far off."}, "notes": ["The gradients are for atoms at rest. Vzz is the tensor's principal value of largest size. A coupling is the size of eQVzz/h, for the isotope's tabulated quadrupole moment Q (Stone, IAEA, INDC(NDS)-0833, 2021).", "We haven't compared a gradient at Fr with measurement, so the known error doesn't cover it.", "The values leave out spin–orbit coupling.", "The remaining notes are on the crystal's structure and ground state.", "Nearly all the compounds of Fr from which the hull is built are copies of like elements' compounds, so a missing competing phase is likelier than usual.", "The gap in r²SCAN+rVV10 is typically 20 to 30% too narrow, by our tests."], "values": {"sites": {"Fr": {"Vzz_1e21_V_per_m2": -10.3, "asymmetry": 0.39}, "Mg": {"Vzz_1e21_V_per_m2": -0.71, "asymmetry": 0.11, "Vzz_axis": "along c", "isotope": "25Mg", "quadrupole_coupling_size_MHz": 3.42, "highest_NQR_line_MHz": 1.02}, "Se": {"Vzz_1e21_V_per_m2": -4.36, "asymmetry": 0.17}}}, "structure": {"cell": {"a": 7.675, "b": 14.605, "c": 6.799}, "sites": [["Fr", "8j", 0.1586, 0.3492, 0], ["Mg", "4a", 0, 0, 0.25], ["Se", "8j", 0.1792, 0.096, 0]], "relaxed_in": "r²SCAN+rVV10", "starting_structure": "a guess, made by putting other elements into another crystal's structure, with its cell estimated from like compounds, by learned potentials and a fit to DFT's volumes"}, "ground_state": {"method": "r²SCAN+rVV10", "program": "dft", "energy_above_hull_meV_per_atom": 0, "magnetic_order": "none"}, "run_times": {"this_property": ["r²SCAN+rVV10 single point with electric field gradients (10 atoms, 120 k-points): 43 s on 4 vCPUs (Intel Xeon)."]}}